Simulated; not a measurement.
{"formula": "Bi2NiZrO6", "space_group": "P2_1/c", "property": "band gap", "method": {"name": "HSE06, without phonons or spin–orbit coupling, but for the values that name the coupling", "program": "dft", "known_error": "In our tests on 44 magnetic insulators of 3d metals, HSE06 missed the measured gap, mostly an edge of absorption, by 0.7 eV on average, and was usually too wide."}, "notes": ["Whether the gap is direct is judged in the zone of the magnetic cell, which is twice as large as the crystal's primitive cell and folds its bands.", "Excitations within a partly filled d shell can absorb light far below this gap.", "That is with the moments along c, and is only an estimate, since a magnet's band edges may be other states in the two methods.", "The remaining notes are on the crystal's structure and ground state.", "r²SCAN+U can choose the wrong magnetic order, or give one to a crystal that really has none."], "caution": "The crystal's structure or ground state is in some doubt; see the notes after the results.", "structure": {"cell": {"a": 5.523, "b": 5.862, "c": 9.658, "beta": 124.34}, "sites": [["Bi", "4e", 0.241, 0.0439, 0.7516], ["Ni", "2a", 0, 0, 0], ["Zr", "2d", 0.5, 0, 0.5], ["O", "4e", 0.1312, 0.1883, 0.4471], ["O", "4e", 0.2662, 0.693, 0.4465], ["O", "4e", 0.3638, 0.035, 0.2485]], "relaxed_in": "r²SCAN+U (U = 2.4 eV on Ni)", "starting_structure": "a calculated one from the Alexandria database"}, "values": {"band_gap_eV": 3.86, "gap_type": "direct", "least_direct_gap_eV": 3.86, "band_gap_with_spin_orbit_eV": 3.28, "sizes_of_the_largest_moments_within_atomic_spheres_μB": {"Ni": 1.73}}, "ground_state": {"method": "r²SCAN+U", "program": "dft", "energy_above_hull_meV_per_atom": 75, "band_gap_eV": 3.2, "band_gap_with_spin_orbit_eV": 2.62, "magnetic_order": "antiferromagnetic"}, "notes_on_the_results": {"notes": ["The gap with spin–orbit coupling is HSE06's, less the 0.58 eV that the coupling takes from the gap in r²SCAN+U on this structure.", "The remaining notes are on the crystal's structure and ground state.", "The ground state's band edges weren't searched for again with spin–orbit coupling, so its gap with that may be too wide."]}, "run_times": {"this_property": ["HSE06 single point with band energies (40 atoms, 12 k-points, bands at 6 k-points, spin-polarised): 60 s on 32 vCPUs (AMD EPYC)."]}}